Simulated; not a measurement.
{"formula": "Pr2ThS5", "space_group": "Pnma", "property": "effective masses", "method": {"name": "r²SCAN without spin–orbit coupling or phonons, as the bare bands' conductivity masses, averaged over each edge's carriers at 300 K", "program": "Our DFT code and BoltzTraP2 26.3.1", "known_error": "We have no test on the bands of thorium, whose masses depend strongly on the functional."}, "notes": ["A carrier's mass is the harmonic mean over directions.", "The distance to the next band is the least at one k-point, among the states within 0.1 eV of the edge.", "Real 4f levels, which are left out, can lie within the gap, and then take the place of a band edge.", "In reality an actinide's 5f bands are much changed by spin–orbit coupling and by correlation, which are left out, so the figures for any edge that is made of them are only a rough guide.", "The remaining notes are on the crystal's structure and ground state.", "Pr is calculated as trivalent, with its 4f electrons held in the core, so their moment and levels are left out. Its PAW file is pslibrary's, regenerated with an added f projector that was set by agreement with VASP.", "The gap in r²SCAN is typically 20 to 30% too narrow, by our tests.", "The ground state's values with spin–orbit coupling are our DFT code's without it, plus the changes that VASP finds in r²SCAN, since our DFT code can't add it with our PAW files that hold 4f electrons in the core."], "values": {"electron_mass_mₑ": 0.68, "electron_masses_by_direction_mₑ": {"along b": 0.55, "along a": 0.61, "along c": 1.0}, "electron_density_of_states_mass_mₑ": 0.68, "effective_density_of_conduction_states_at_300_K_per_cm3": 1.4e+19, "conduction_bottom_at": "Γ", "distance_to_the_next_conduction_band_eV": 0.41, "hole_mass_mₑ": 0.98, "hole_masses_by_direction_mₑ": {"along a": 0.77, "along c": 0.96, "along b": 1.4}, "hole_density_of_states_mass_mₑ": 1.3, "effective_density_of_valence_states_at_300_K_per_cm3": 3.6e+19, "valence_top_at": "Γ", "distance_to_the_next_valence_band_eV": 0.0}, "structure": {"cell": {"a": 12.16, "b": 8.294, "c": 7.618}, "sites": [["Pr", "8d", 0.1777, 0.0001, 0.0191], ["Th", "4c", 0.4913, 0.25, 0.0741], ["S", "4c", 0.2157, 0.25, 0.3005], ["S", "4c", 0.3138, 0.25, 0.8279], ["S", "4c", 0.4985, 0.25, 0.4566], ["S", "8d", 0.0996, 0.0415, 0.661]], "relaxed_in": "r²SCAN", "starting_structure": "a calculated one from the Materials Project"}, "ground_state": {"method": "r²SCAN", "program": "our DFT code", "energy_above_hull_meV_per_atom": 0, "magnetic_order_without_4f_moments": "none"}, "run_times": {"this_property": ["Our DFT code, r²SCAN single point with band energies, 6 runs (32 atoms, 18 k-points): from 22 s (bands at 20 k-points) to 95 s (bands at 320 k-points) on 16 vCPUs (AMD EPYC), summing to 7.2 min.", "BoltzTraP2, band interpolation and Boltzmann transport (32 atoms, 8 bands, 529 irreducible k-points): 7 s on 4 vCPUs (AMD EPYC).", "Together these used 1.9 vCPU-hours."]}}